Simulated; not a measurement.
{"material": "amorphous Ga₀.₆Y₀.₄O₀.₉₁N₀.₃₉ on InGaAs₂", "family": "amorphous insulators on silicon, germanium and other cubic channels", "design": {"channel": "InGaAs2", "host": "Ga", "guest": "Y", "share": 0.4, "nitrogen": 0.3}, "what": "one cell of amorphous Ga₀.₆Y₀.₄O₀.₉₁N₀.₃₉", "formula": "Ga30Y20N20O45", "method": "Quenched from the melt with the learned potential PET-MAD, which also gave the vibrations, and relaxed with its cell in r²SCAN (our DFT code). The gap with vibrations is from one snapshot, so its difference from the gap at rest is noisy. A gap is at Γ. It passes over one filled level for every 20 anions, and up to as many empty ones that are spread over fewer than ten atoms. The optical permittivity is from r²SCAN in VASP.", "check_against_measurements": {"summary": "This method failed its check, against internal photoemission from one group on 12 channels and photoemission from seven groups on silicon. Between channels, a change in the insulator's conduction edge over the channel's valence edge was 0.68 eV off (root mean square), where 0.5 was allowed and predicting no change gives 0.70. A change of insulator was 0.69 eV off for electrons, against 0.64, and 0.87 for holes, against 0.92. Without silica, both were about twice as far off as predicting no change. Against internal photoemission, the conduction edges of insulators other than silica lay 0.5 eV too low on silicon, on average, and 0.5 eV too high on germanium. Barriers for holes were 0.7 eV too high on average, and Al₂O₃'s and HfO₂'s on silicon 0.9 to 2.3 eV too high. Nine of the alloy channels weren't compared, SiGe among them. The channel's gap, which the barrier for electrons subtracts, is unchecked, as are the density, the permittivity and the bonds.", "properties": {}}, "caveats": ["By our own rule, a cell is partly crystallised if its cations' strongest Bragg peak is over half a perfect crystal's. Glassy ones have 0.15 to 0.4 of it, and some lie between.", "The hybrid's gaps of these glasses can miss those of real films by about 2 eV either way. Silica's is 9.9 eV against a measured 8.9 (Afanas'ev and Stesmans, 2000)."], "quench_ps": 14.1, "partly_crystallised": false, "density_g_cm3": 5.065, "optical_permittivity_zz": 4.178, "gap_ev": {"r2scan": 2.646, "hse06": 3.531, "dielectric_dependent_pbe0": 4.167, "dielectric_dependent_pbe0_with_vibrations": 3.93}, "cations": {"Ga": {"anions_around": 4.067, "median_bond_angstrom": 1.907}, "Y": {"anions_around": 6.2, "median_bond_angstrom": 2.339}}, "largest_force_left_ev_angstrom": 0.042, "structure_from_learned_potential": {"lattice_angstrom": [[11.688, 0.0, 0.0], [0.0, 11.688, 0.0], [0.0, 0.0, 11.688]], "sites_fractional": [["N", 0.5751, 0.1599, 0.0776], ["Ga", 0.4475, 0.3425, 0.8816], ["N", 0.4279, 0.1774, 0.8811], ["N", 0.1429, 0.5638, 0.6451], ["Ga", 0.3026, 0.1248, 0.5513], ["O", 0.2875, 0.0852, 0.7112], ["Y", 0.9846, 0.3859, 0.0148], ["Y", 0.022, 0.2105, 0.6282], ["Ga", 0.9442, 0.5576, 0.8068], ["Y", 0.2043, 0.1946, 0.8721], ["O", 0.5013, 0.8909, 0.937], ["Ga", 0.6007, 0.6831, 0.7626], ["O", 0.1221, 0.2534, 0.0318], ["Y", 0.3788, 0.0359, 0.303], ["O", 0.733, 0.793, 0.9133], ["Y", 0.7819, 0.3533, 0.8002], ["Ga", 0.8601, 0.9892, 0.4589], ["Ga", 0.4437, 0.1305, 0.728], ["N", 0.9392, 0.9075, 0.3516], ["Y", 0.4187, 0.7422, 0.022], ["N", 0.0781, 0.5046, 0.8884], ["N", 0.9014, 0.6651, 0.4962], ["Y", 0.5183, 0.8825, 0.5483], ["O", 0.5829, 0.7002, 0.4734], ["O", 0.5294, 0.4581, 0.5582], ["Y", 0.7216, 0.6139, 0.9945], ["O", 0.0979, 0.5484, 0.4122], ["N", 0.9286, 0.9424, 0.9871], ["Y", 0.3274, 0.761, 0.2931], ["N", 0.9036, 0.1462, 0.4553], ["O", 0.8706, 0.4231, 0.407], ["Ga", 0.5965, 0.6659, 0.3164], ["N", 0.0876, 0.3052, 0.4434], ["O", 0.3109, 0.4233, 0.5013], ["O", 0.7103, 0.6068, 0.6811], ["O", 0.0842, 0.8642, 0.1521], ["O", 0.8687, 0.2635, 0.9386], ["Ga", 0.6473, 0.4103, 0.2352], ["Y", 0.7317, 0.4936, 0.535], ["N", 0.2155, 0.367, 0.246], ["Y", 0.8719, 0.86, 0.1691], ["Ga", 0.6476, 0.9066, 0.3183], ["Ga", 0.4749, 0.6046, 0.5359], ["N", 0.4275, 0.2309, 0.6029], ["Ga", 0.9033, 0.7956, 0.9178], ["Ga", 0.0922, 0.9268, 0.0042], ["Y", 0.0799, 0.6673, 0.1031], ["O", 0.8537, 0.9595, 0.6198], ["O", 0.7299, 0.2694, 0.2722], ["O", 0.7326, 0.4977, 0.1397], ["N", 0.5436, 0.6258, 0.9041], ["Ga", 0.2256, 0.5593, 0.5077], ["O", 0.4798, 0.6485, 0.2112], ["O", 0.3396, 0.1937, 0.4029], ["Ga", 0.1796, 0.9788, 0.7722], ["Ga", 0.2441, 0.3177, 0.4003], ["O", 0.8511, 0.2056, 0.7097], ["O", 0.8342, 0.4962, 0.9066], ["O", 0.6696, 0.5257, 0.3533], ["O", 0.3467, 0.6448, 0.4499], ["Ga", 0.6606, 0.1342, 0.2092], ["Ga", 0.0011, 0.7604, 0.4021], ["O", 0.3042, 0.6786, 0.8911], ["Ga", 0.4081, 0.5875, 0.819], ["Ga", 0.175, 0.4538, 0.7666], ["N", 0.3555, 0.4385, 0.7787], ["N", 0.4959, 0.3656, 0.256], ["N", 0.1419, 0.0943, 0.269], ["O", 0.5401, 0.0339, 0.6499], ["Y", 0.5254, 0.2693, 0.4314], ["O", 0.3641, 0.8949, 0.1544], ["Y", 0.3575, 0.485, 0.1796], ["O", 0.6923, 0.9502, 0.4658], ["Ga", 0.9993, 0.5519, 0.5594], ["Ga", 0.0689, 0.4172, 0.3197], ["N", 0.1731, 0.8585, 0.6735], ["Y", 0.8909, 0.0922, 0.8733], ["Y", 0.7195, 0.0933, 0.6348], ["O", 0.6982, 0.2873, 0.5212], ["O", 0.8846, 0.6976, 0.0544], ["Ga", 0.092, 0.9424, 0.289], ["O", 0.3415, 0.1591, 0.1459], ["Ga", 0.818, 0.2723, 0.4101], ["Ga", 0.6047, 0.1673, 0.9212], ["O", 0.9035, 0.4635, 0.6675], ["Ga", 0.0582, 0.1536, 0.3925], ["N", 0.1622, 0.8297, 0.3926], ["Ga", 0.1927, 0.9116, 0.5286], ["O", 0.093, 0.7729, 0.9527], ["O", 0.6072, 0.3235, 0.8584], ["N", 0.2161, 0.0012, 0.9328], ["O", 0.9734, 0.7015, 0.2559], ["Ga", 0.4649, 0.2644, 0.1306], ["O", 0.6328, 0.8309, 0.7097], ["O", 0.0599, 0.0965, 0.7808], ["Ga", 0.3991, 0.3824, 0.6314], ["O", 0.4936, 0.8745, 0.3488], ["O", 0.1419, 0.0819, 0.5264], ["O", 0.2625, 0.649, 0.1555], ["N", 0.6951, 0.0617, 0.8384], ["Y", 0.1448, 0.7129, 0.7858], ["O", 0.346, 0.9749, 0.4945], ["N", 0.9383, 0.7153, 0.7798], ["Ga", 0.6396, 0.9104, 0.8585], ["O", 0.4063, 0.3815, 0.0298], ["O", 0.454, 0.6681, 0.6795], ["Ga", 0.1904, 0.2183, 0.1723], ["O", 0.7102, 0.7627, 0.2617], ["O", 0.994, 0.4722, 0.1865], ["O", 0.1471, 0.3046, 0.7308], ["Y", 0.3923, 0.0233, 0.0121], ["O", 0.7294, 0.9929, 0.2142], ["Y", 0.8526, 0.5674, 0.2788], ["Y", 0.8207, 0.7715, 0.6435], ["O", 0.5489, 0.1132, 0.3258]]}, "structure_after_r2scan": {"lattice_angstrom": [[11.623, -0.042, 0.192], [-0.042, 11.833, 0.061], [0.192, 0.061, 11.612]], "sites_fractional": [["N", 0.584, 0.1681, 0.0769], ["Ga", 0.4477, 0.3394, 0.8804], ["N", 0.4278, 0.1758, 0.8809], ["N", 0.1412, 0.5626, 0.6469], ["Ga", 0.3026, 0.1264, 0.5502], ["O", 0.2862, 0.0879, 0.7106], ["Y", 0.9829, 0.3853, 0.0192], ["Y", 0.024, 0.2107, 0.6288], ["Ga", 0.9427, 0.5591, 0.8104], ["Y", 0.2028, 0.1948, 0.8704], ["O", 0.4973, 0.8916, 0.9365], ["Ga", 0.5948, 0.6843, 0.7634], ["O", 0.1245, 0.2575, 0.0327], ["Y", 0.3776, 0.0351, 0.3019], ["O", 0.7315, 0.7921, 0.9117], ["Y", 0.7862, 0.3523, 0.8039], ["Ga", 0.8575, 0.9868, 0.4557], ["Ga", 0.4433, 0.1327, 0.7254], ["N", 0.9403, 0.906, 0.3493], ["Y", 0.4149, 0.7417, 0.0205], ["N", 0.0745, 0.5074, 0.8932], ["N", 0.9033, 0.6656, 0.497], ["Y", 0.5197, 0.8877, 0.5471], ["O", 0.5795, 0.7061, 0.4734], ["O", 0.5283, 0.463, 0.5598], ["Y", 0.7189, 0.6151, 0.9981], ["O", 0.0991, 0.543, 0.4138], ["N", 0.9265, 0.94, 0.985], ["Y", 0.3306, 0.7601, 0.2939], ["N", 0.9001, 0.1434, 0.4552], ["O", 0.8708, 0.4215, 0.4095], ["Ga", 0.5991, 0.6665, 0.3179], ["N", 0.0877, 0.3009, 0.4428], ["O", 0.3088, 0.4205, 0.5016], ["O", 0.706, 0.6094, 0.6798], ["O", 0.0852, 0.8636, 0.1488], ["O", 0.8706, 0.2629, 0.9423], ["Ga", 0.6499, 0.4119, 0.2394], ["Y", 0.7283, 0.4904, 0.5397], ["N", 0.2202, 0.367, 0.2451], ["Y", 0.8726, 0.8572, 0.1687], ["Ga", 0.6467, 0.9081, 0.3135], ["Ga", 0.4735, 0.6079, 0.5389], ["N", 0.4245, 0.2333, 0.6013], ["Ga", 0.9033, 0.7949, 0.9164], ["Ga", 0.09, 0.9264, 0.001], ["Y", 0.0846, 0.667, 0.0966], ["O", 0.8493, 0.9558, 0.6176], ["O", 0.7279, 0.2697, 0.2782], ["O", 0.7396, 0.4984, 0.1429], ["N", 0.5396, 0.6233, 0.9077], ["Ga", 0.2258, 0.5546, 0.5076], ["O", 0.4847, 0.6488, 0.2126], ["O", 0.3407, 0.1937, 0.4002], ["Ga", 0.1779, 0.9806, 0.7714], ["Ga", 0.2468, 0.3169, 0.3993], ["O", 0.853, 0.2049, 0.7125], ["O", 0.8289, 0.496, 0.9097], ["O", 0.6706, 0.5281, 0.3574], ["O", 0.3466, 0.6436, 0.451], ["Ga", 0.6653, 0.1355, 0.2072], ["Ga", 0.003, 0.7617, 0.3998], ["O", 0.2996, 0.6738, 0.8944], ["Ga", 0.4047, 0.5807, 0.8247], ["Ga", 0.1715, 0.4542, 0.7699], ["N", 0.3523, 0.4339, 0.7815], ["N", 0.4975, 0.3657, 0.2577], ["N", 0.1412, 0.0951, 0.2659], ["O", 0.5421, 0.0389, 0.6461], ["Y", 0.5289, 0.2626, 0.4291], ["O", 0.361, 0.8965, 0.1557], ["Y", 0.3635, 0.4861, 0.1791], ["O", 0.6907, 0.9499, 0.4608], ["Ga", 0.998, 0.5532, 0.5612], ["Ga", 0.071, 0.4151, 0.3214], ["N", 0.1743, 0.8618, 0.6731], ["Y", 0.8876, 0.0923, 0.8778], ["Y", 0.7239, 0.0949, 0.6355], ["O", 0.696, 0.2864, 0.5264], ["O", 0.8843, 0.697, 0.054], ["Ga", 0.094, 0.9433, 0.2841], ["O", 0.3458, 0.16, 0.1442], ["Ga", 0.8186, 0.2719, 0.4138], ["Ga", 0.6022, 0.1651, 0.918], ["O", 0.9006, 0.4646, 0.6701], ["Ga", 0.0574, 0.1518, 0.3926], ["N", 0.1646, 0.8343, 0.3899], ["Ga", 0.1919, 0.9152, 0.5258], ["O", 0.0919, 0.7757, 0.9469], ["O", 0.6075, 0.3191, 0.8489], ["N", 0.2147, 0.0035, 0.9308], ["O", 0.9789, 0.6991, 0.2547], ["Ga", 0.47, 0.266, 0.1321], ["O", 0.6266, 0.8313, 0.7094], ["O", 0.0587, 0.0961, 0.7818], ["Ga", 0.3986, 0.383, 0.6299], ["O", 0.4918, 0.8761, 0.3458], ["O", 0.1413, 0.0814, 0.5258], ["O", 0.2676, 0.6507, 0.1537], ["N", 0.6946, 0.059, 0.8383], ["Y", 0.1481, 0.7133, 0.7808], ["O", 0.3479, 0.9791, 0.4953], ["N", 0.9385, 0.7138, 0.7784], ["Ga", 0.639, 0.9089, 0.8572], ["O", 0.4138, 0.3818, 0.0305], ["O", 0.4484, 0.6645, 0.6848], ["Ga", 0.1945, 0.2206, 0.1715], ["O", 0.7107, 0.7662, 0.2595], ["O", 0.9975, 0.4696, 0.1888], ["O", 0.14, 0.307, 0.735], ["Y", 0.386, 0.0217, 0.0113], ["O", 0.7333, 0.9952, 0.2096], ["Y", 0.8578, 0.5656, 0.2814], ["Y", 0.8201, 0.7691, 0.6442], ["O", 0.5489, 0.1102, 0.3232]]}, "run_times": ["r²SCAN and HSE06 on the channel's crystal in our DFT code (8 atoms): 279 s on 16 vCPUs (AMD EPYC).", "melt, quench and vibrations of the glass with PET-MAD, 6 runs (115 atoms): 2,278 to 2,410 s each on 4 vCPUs (AMD EPYC).", "r²SCAN relaxation of the glass in our DFT code, 6 runs (115 atoms): 124 to 442 s each on 16 vCPUs (AMD EPYC, Intel Xeon).", "levels of the glass in our DFT code, once with HSE06 and twice with dielectric-dependent PBE0, 6 runs (115 atoms): 286 to 561 s each on 16 vCPUs (AMD EPYC, Intel Xeon).", "melt and quench of the insulator on the channel with PET-MAD, 10 runs (260 atoms): 672 to 1,534 s each on 16 vCPUs (AMD EPYC, Intel Xeon).", "r²SCAN relaxation of the stack in our DFT code, 10 runs (260 atoms): 292 to 2,366 s each on 16 vCPUs (AMD EPYC, Intel Xeon)."]}